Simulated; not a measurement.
{"formula": "LaPt2GaAl", "space_group": "I-4m2", "property": "orbital make-up of the electronic states", "method": {"name": "r²SCAN, with Löwdin's projections of the states", "program": "our DFT code", "known_error": "In our tests on 61 crystals, our DFT code and VASP agreed within 0.05 eV on a centre and 1 point on a share nine times in ten, but another choice of orbitals often changes a share by 10 to 60% of itself, and typically moves a centre by 0.1 eV, or by 0.3 for an early metal's d and 0.7 for a metal's p."}, "notes": ["Our DFT code projects the states on free atoms' orbitals, made orthogonal by Löwdin's method, and our own script averages over energy, so counts and shares are approximate.", "A shell's centre is the mean energy of the middle 80% of its filled states, over all its element's atoms, and its marks are the means around their 10% and 90% points. Its count includes its share of the bonds, so a formally empty shell has one too.", "Energies are from the Fermi level, and states are counted down to −12 eV, or −17 for La 5d, Ga 4s, Ga 4p and Al 3p. A shell may have gaps between its marks, so its centre is a mean and needn't be a level. Weight in a distant band can pull a mark far out, and the centre too.", "Densities of states are of both spins, and are converged to about 5%, except beside narrow peaks and in dips. Those at the Fermi level are averaged over about 0.1 eV, so beside a steep edge they take in its tail.", "The rest of the states lies in shells that aren't named, such as most elements' outer s, or in no orbital, as between the atoms. Most metals' empty p shells aren't projected on, so their neighbours' counts and shares take in part of that weight.", "The d shell of La is wide enough to take in part of the neighbours' states, so its weight in the filled states and at the Fermi level can be too high.", "The f shell of La is empty in the free atom, so its count is mixed in from other states, and its weight in the filled states and at the Fermi level depends much on the projection.", "These states are calculated without spin–orbit coupling, which would split Pt 5d."], "caution": "The crystal's structure or ground state is in some doubt; see the notes after the results.", "structure": {"cell": {"a": 4.228, "c": 11.051}, "sites": [["La", "2a", 0, 0, 0], ["Pt", "4e", 0, 0, 0.3766], ["Ga", "2c", 0, 0.5, 0.25], ["Al", "2d", 0, 0.5, 0.75]], "relaxed_in": "r²SCAN", "starting_structure": "a calculated one from the Alexandria database"}, "values": {"filled_shells": {"La 5d": {"electrons_per_atom": 2.0, "centre_eV": -2.74, "lower_mark_eV": -6.3, "upper_mark_eV": -0.3}, "La 4f": {"electrons_per_atom": 0.2, "centre_eV": -2.03, "lower_mark_eV": -4.8, "upper_mark_eV": -0.1}, "Pt 5d": {"electrons_per_atom": 9.0, "centre_eV": -3.74, "lower_mark_eV": -5.1, "upper_mark_eV": -2.1}, "Ga 4s": {"electrons_per_atom": 1.1, "centre_eV": -6.98, "lower_mark_eV": -9.2, "upper_mark_eV": -1.6}, "Ga 4p": {"electrons_per_atom": 2.1, "centre_eV": -3.63, "lower_mark_eV": -7.0, "upper_mark_eV": -0.4}, "Al 3p": {"electrons_per_atom": 2.0, "centre_eV": -3.63, "lower_mark_eV": -7.8, "upper_mark_eV": -0.4}}, "states_at_the_fermi_level_per_eV_per_atom": 0.61, "mean_states_per_eV_per_atom_in_ranges_from_the_fermi_level": {"−1.5 to 0 eV": 0.5, "−0.3 to 0 eV": 0.62, "0 to 0.3 eV": 0.6, "0 to 1.5 eV": 0.48}, "shares_at_the_fermi_level_percent": {"La 5d": 26, "Ga 4p": 19, "Pt 5d": 18, "Al 3p": 18, "La 4f": 4, "Ga 4s": 2, "the rest": 13}, "states_at_the_fermi_level_per_eV_per_atom_of_its_element": {"La 5d": 0.79, "La 4f": 0.13, "Pt 5d": 0.28, "Ga 4s": 0.059, "Ga 4p": 0.58, "Al 3p": 0.54}}, "ground_state": {"method": "r²SCAN", "program": "our DFT code", "energy_above_hull_meV_per_atom": 19, "magnetic_order": "none"}, "notes_on_the_results": {"notes": ["Within 1.5 eV of the Fermi level the density of states, per eV and atom and averaged over about 0.1 eV, is highest (0.64) at −0.05 eV. Within 1.5 eV of the Fermi level it is lowest (0.38) at the lower end of that range.", "The remaining notes are on the crystal's structure and ground state.", "Another structure of this formula, one built by analogy with a form of LaPt₂AlSi, in space group P4/nmm, lies 11 meV per atom below the crystal."]}, "run_times": {"this_property": ["Our DFT code, r²SCAN single point with density of states (5 atoms, 9×9×9 k-mesh, 17×17×17 k-mesh for the density of states): 1.7 min on 4 vCPUs (Intel Xeon)."]}}